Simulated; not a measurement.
{"formula": "BaAg2VSeS3", "space_group": "P1", "property": "electric field gradients and quadrupole couplings", "method": {"name": "r²SCAN", "program": "dft", "known_error": "In our tests on 74 crystals, none a known magnet or with a U, 83 quadrupole couplings lay typically 10% from the measured ones, but small ones can be far off, and in four salts with nearly degenerate d orbitals Fe's Mössbauer splittings were mostly 1.6 to 3 times too large."}, "notes": ["The gradients are for atoms at rest. Vzz is the tensor's principal value of largest size. A coupling is the size of eQVzz/h, for the isotope's tabulated quadrupole moment Q (Stone, IAEA, INDC(NDS)-0833, 2021). A site's number counts its element's sites in the structure's order.", "The gradients are those of the magnetic state, whose order, uneven filling of the orbitals or slight distortion can give a site a gradient or an asymmetry that the structure's symmetry forbids. Where it makes a site's atoms differ, the largest is given. An NQR line leaves out the hyperfine field of that order, which would split it.", "The remaining notes are on the crystal's structure and ground state.", "r²SCAN can give a metal moments that are too large, or that the real one lacks, and can choose the wrong order."], "caution": "Some of these results are doubtful; see the notes after them.", "structure": {"cell": {"a": 6.303, "b": 6.368, "c": 6.4, "alpha": 116.87, "beta": 111.34, "gamma": 99.94}, "sites": [["Ag", "1a", 0, 0, 0], ["Ag", "1a", 0.3729, 0.386, 0.0416], ["Ba", "1a", 0.687, 0.2033, 0.5313], ["V", "1a", 0.2071, 0.7319, 0.5695], ["Se", "1a", 0.8538, 0.3651, 0.1653], ["S", "1a", 0.1704, 0.0598, 0.5462], ["S", "1a", 0.2264, 0.7235, 0.9189], ["S", "1a", 0.5385, 0.681, 0.5382]], "relaxed_in": "r²SCAN", "starting_structure": "a calculated one from the Open Quantum Materials Database"}, "values": {"sites": {"Ag1": {"Vzz_1e21_V_per_m2": -13.0, "asymmetry": 0.66}, "Ag2": {"Vzz_1e21_V_per_m2": -11.7, "asymmetry": 0.54}, "Ba": {"Vzz_1e21_V_per_m2": -3.91, "asymmetry": 0.82, "isotope": "137Ba", "quadrupole_coupling_size_MHz": 22.3, "highest_NQR_line_MHz": 12.3}, "V": {"Vzz_1e21_V_per_m2": -4.39, "asymmetry": 0.08, "Vzz_axis": "at 61° to its shortest bond (to S)", "isotope": "51V", "quadrupole_coupling_size_MHz": 5.52, "highest_NQR_line_MHz": 1.18}, "Se": {"Vzz_1e21_V_per_m2": -8.98, "asymmetry": 0.73}, "S1": {"Vzz_1e21_V_per_m2": 4.36, "asymmetry": 0.21, "isotope": "33S", "quadrupole_coupling_size_MHz": 7.32, "highest_NQR_line_MHz": 3.69}, "S2": {"Vzz_1e21_V_per_m2": 4.6, "asymmetry": 0.36, "isotope": "33S", "quadrupole_coupling_size_MHz": 7.72, "highest_NQR_line_MHz": 3.94}, "S3": {"Vzz_1e21_V_per_m2": 3.52, "asymmetry": 0.83, "isotope": "33S", "quadrupole_coupling_size_MHz": 5.92, "highest_NQR_line_MHz": 3.28}}}, "ground_state": {"method": "r²SCAN", "program": "dft", "energy_above_hull_meV_per_atom": 60, "magnetic_order": "ferromagnetic", "kind_of_order_is_decided_in_this_method": false}, "notes_on_the_results": {"notes": ["By Löwdin's projections, V's d orbitals hold 3.64 electrons, and dxy + dx²−y² − (dxz + dyz)/2 − dz² is −0.40, with z along the axis of Vzz. These counts move charge from anions to cations, so they compare only between sites with like neighbours, and to about 0.03 electron. A positive imbalance makes Vzz more positive, but uneven p orbitals, which aren't counted, often outweigh it.", "At Ag1, Ag2, Ba, Se, S1, S2 and S3, a coarser mesh of k-points may change the gradient by up to a quarter, or by 0.04 × 10²¹ V/m² where it is small.", "Where the asymmetry is near 1, Vzz's sign and axis say little.", "The remaining notes are on the crystal's structure and ground state.", "The magnetic order is undecided, since the lowest states are too close to rank with confidence.", "The ground state's bands, in r²SCAN, touch or overlap only slightly, and that functional can close a real gap."]}, "run_times": {"this_property": ["r²SCAN single point with electric field gradients, 2 runs (8 atoms, spin-polarised): 3.0 min (10×10×10 k-mesh) and 6.1 min (13×13×13 k-mesh) on 16 vCPUs (AMD EPYC).", "r²SCAN single point (8 atoms, 8×8×8 k-mesh, spin-polarised): 2.0 min on 16 vCPUs (AMD EPYC).", "Together these used 3.0 vCPU-hours."]}}